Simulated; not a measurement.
{"formula": "Ba2CaAu3Sn4", "space_group": "P-4m2", "property": "optical response and colour of a metal", "method": {"name": "r²SCAN", "program": "dft", "known_error": "In our tests on 21 metals, its reflectance near 633 nm missed the measured one by 4 percentage points in the median, but by 19 to 28 in copper, TiN and AuAl₂, and in an earlier test by 38 in VN."}, "notes": ["The spectrum is that of independent particles, without local fields or spin–orbit coupling. The free electrons' damping isn't calculated, but taken as 0.1 eV. The transitions between bands are smeared by 0.1 eV, and their lifetimes, which would smooth peaks and dips, are left out.", "A reflectance is a flat surface's at normal incidence, and the colour is that of its mirror reflection in daylight. They and ε are means over polarisations. The film is free-standing and has that mean ε, and the sunlight is AM1.5G. The sphere is far smaller than the wavelength, and a value for a range is a mean over photon energy.", "r²SCAN puts the filled d bands of Au too high, so any transitions from them begin too low, in a true metal by some tenths of an eV.", "The lowest plasmon is taken as the first energy at which ε₁ rises through zero with an ε₂ under 2, or under 5 if that zero is sharp. The strongest peak of energy loss can lie far higher. Over 8 eV ε₁ often grazes zero, so the plasmon can be many eV wide, and another zero could have counted. Its energy hasn't been tested against measurement."], "structure": {"cell": {"a": 4.789, "c": 12.293}, "sites": [["Ba", "2g", 0, 0.5, 0.264], ["Ca", "1a", 0, 0, 0], ["Au", "1b", 0.5, 0.5, 0], ["Au", "2g", 0, 0.5, 0.6236], ["Sn", "1c", 0.5, 0.5, 0.5], ["Sn", "1d", 0, 0, 0.5], ["Sn", "2g", 0, 0.5, 0.8464]], "relaxed_in": "r²SCAN", "starting_structure": "a calculated one from the Alexandria database"}, "values": {"unscreened_plasma_energy_of_free_electrons_eV": 3.3, "least_unscreened_plasma_energy_over_polarisations_eV": 2.08, "polarisation_of_plasmon_and_onset": "across c", "lowest_plasmon_eV": 11.16, "interband_onset_eV": null, "reflectance_percent": {"450 nm": 47, "550 nm": 49, "633 nm": 53, "650 nm": 53}, "permittivity_at_633_nm": {"ε1": -1.3, "ε2": 16}, "interband_ε2": {"0.5 eV": 76, "0.75 eV": 32, "1 eV": 20, "1.25 eV": 16, "1.5 eV": 19, "2 eV": 16, "3 eV": 11, "5 eV": 5.2}, "plasmonic_quality_−ε1/ε2_at_633_nm": 0.08, "colour_CIELAB": {"L*": 76, "a*": 2, "b*": 3, "C*": 3}, "sunlight_absorbed_by_an_opaque_piece_percent": 45, "daylight_through_a_10_nm_film_percent": 31, "width_of_hyperbolic_range_eV": 0.0, "absorption_of_a_small_sphere_in_water_um2_per_um3": {"400 to 700 nm": 20, "700 to 1350 nm": 7.5}, "mean_interband_ε2_from_800_to_2500_nm": 27}, "ground_state": {"method": "r²SCAN", "program": "dft", "energy_above_hull_meV_per_atom": 107, "magnetic_order": "none"}, "notes_on_the_results": {"notes": ["The free electrons' plasma energy is 3.30 eV (3.8 across c and 2.1 along c). The plasmon is given for light polarised across c, where the crystal conducts best. With the transitions between bands, the lowest plasmon lies at 11.16 eV, where that polarisation's ε₁ rises through zero and ε₂, with the free electrons' part, is 0.86.", "For light polarised across c, the ε₂ of the transitions between bands is already over 1 at 0.3 eV, the lowest energy that is looked at, so no onset is given. A clear window, in which it stays under 1 just above the plasmon, is looked for only where the plasmon lies under 5 eV.", "At 633 nm, by axis, ε is −2.8 + 15i across c and 1.6 + 20i along c.", "The absorption of a small sphere of it in water has no strong, clear peak between 0.5 and 5 eV, but rises to 84 μm² per μm³ by 5 eV. The sphere's plasmon needs ε₁ near −3.5 and a small ε₂.", "From 1.27 eV to 2.07 eV, ε₁ is negative for one polarisation and positive for another, and that is the widest of several such stretches. But to count as hyperbolic it has to be larger in size than ε₂ in both, and no such range is 0.05 eV wide. Within that stretch it comes nearest at 1.60 eV, where ε is −3.5 + 18i across c and 6.0 + 18i along c."]}, "run_times": {"this_property": ["r²SCAN single point with independent-particle optics (10 atoms, 256 k-points, 128-point k-mesh for the optics, 165 bands, k·p interpolation between the k-points): 4.4 min on 4 vCPUs (Intel Xeon)."]}}